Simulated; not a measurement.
{"formula": "Pd5Cu2Ag", "space_group": "I4/mmm", "property": "Bader charges", "method": {"name": "r²SCAN, with Bader's analysis of the density", "program": "our DFT code", "known_error": "In our tests on over 100 crystals, our DFT code's and VASP's mean charges of an element differed by 0.01 e in the median, and by about 0.3 e at most, in perchlorates, where our DFT code's match a calculation with all the electrons."}, "notes": ["A Bader charge is not an oxidation state: in a salt it's usually smaller, and in an alloy it also counts how the atoms share the space.", "Our own script averages the atoms' charges, and gives any maximum of the density on a bond between two like atoms of a non-metal or metalloid to those atoms.", "Electrons between the atoms, as in an electride, count as an atom's unless the density has a maximum there."], "structure": {"cell": {"a": 5.426, "c": 7.82}, "sites": [["Pd", "2a", 0, 0, 0], ["Pd", "8f", 0.25, 0.25, 0.25], ["Cu", "4c", 0, 0.5, 0], ["Ag", "2b", 0, 0, 0.5]], "relaxed_in": "r²SCAN", "starting_structure": "a calculated one from the Alexandria database"}, "values": {"mean_charges_e": {"Pd": -0.14, "Cu": 0.3, "Ag": 0.1}, "mean_basin_volumes_Å3": {"Pd": 15.5, "Cu": 11.4, "Ag": 14.8}}, "ground_state": {"method": "r²SCAN", "program": "our DFT code", "energy_above_hull_meV_per_atom": 30, "magnetic_order": "none"}, "run_times": {"this_property": ["Our DFT code, r²SCAN single point with Bader charges (8 atoms, 9×9×9 k-mesh): 22 s on 4 vCPUs (AMD EPYC)."]}}